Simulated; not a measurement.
{"formula": "KYGeS4", "space_group": "P2_1", "property": "surface energy and band edges", "of": {"face": "(0 0 1)", "termination": "K, with S at 0.78 Å beneath it as cut"}, "method": {"name": "r²SCAN+rVV10 on a slab, with HSE06 for the band edges that are marked so", "program": "dft", "known_error": "In our tests on ten faces, ionisation energies were on average 0.4 eV off in HSE06 and 0.8 in r²SCAN, and up to 1.1 and 1.7 too low (MgO), and seven faces' affinities 0.3 and 0.4 eV off on average, and up to 0.9 and 1.2; the surface energy is untested."}, "notes": ["The cut breaks 14.0 K–S (3.18 to 3.45 Å) bonds per nm², for the two new faces together.", "The slab is bare and stoichiometric. A learned potential (PET-OMat) chose its cut and starting positions, from which r²SCAN+rVV10 relaxed it, with its middle held. A reconstruction may have been missed.", "The remaining notes are on the crystal's structure and ground state.", "The gap in r²SCAN+rVV10 is typically 20 to 30% too narrow, by our tests."], "structure": {"cell": {"a": 6.462, "b": 6.639, "c": 8.515, "beta": 107.81}, "sites": [["K", "2a", 0.2393, 0, 0.4375], ["Y", "2a", 0.2698, 0.0158, 0.9476], ["Ge", "2a", 0.2782, 0.4812, 0.1777], ["S", "2a", 0.0667, 0.4173, 0.9247], ["S", "2a", 0.0764, 0.4787, 0.3411], ["S", "2a", 0.4717, 0.7417, 0.7773], ["S", "2a", 0.4859, 0.752, 0.2057]], "relaxed_in": "r²SCAN+rVV10", "starting_structure": "a calculated one from the Materials Project", "slab": {"atoms": 42, "thickness_A": 24.3, "surface_cell": {"a": 6.46, "b": 6.64, "gamma": 90.0}}}, "values": {"surface_energy_J_per_m2": 0.26, "ionisation_energy_eV": 4.36, "electron_affinity_eV": 1.57, "ionisation_energy_hse06_eV": 4.72, "electron_affinity_hse06_eV": 1.27, "gap_at_face_eV": 2.8, "tensile_surface_stress_averaged_over_directions_N_per_m": 0.1, "outer_atoms_move_out_from_slab_middle_A": {"K": -0.2}}, "ground_state": {"method": "r²SCAN+rVV10", "program": "dft", "energy_above_hull_meV_per_atom": 0, "magnetic_order": "none"}, "run_times": {"this_property": ["The learned potential PET-OMat, first guess at the structure, which DFT may not use (14 atoms): 14 s on 4 vCPUs (AMD EPYC).", "The learned potential PET-OMat, screening and relaxations of candidate slabs, 5 runs (at most 128 atoms): from 58 s (1 face) to 6.2 min (13 faces) on 16 vCPUs, summing to 14 min.", "r²SCAN+rVV10 relaxation in a fixed cell, 6 runs (cell with vacuum): from 11 s (28 atoms, 6 k-points, 5 steps) to 50 s (112 atoms, 3 k-points, 5 steps) on 16 vCPUs, summing to 2.8 min.", "r²SCAN+rVV10 single point, 13 runs: from 7 s (28 atoms, 12 k-points, cell with vacuum) to 3.5 min (42 atoms, 63 k-points, cell with vacuum) on 16 vCPUs, summing to 8.8 min.", "r²SCAN+rVV10 single point, 7 runs: from 23 s (14 atoms, 48 k-points) to 27 s (28 atoms, 4 k-points, cell with vacuum) on 4 vCPUs (Intel Xeon), summing to 2.9 min.", "r²SCAN+rVV10 single point with band energies, 3 runs (cell with vacuum): from 21 s (42 atoms, 16 k-points, bands at 16 k-points) to 1.7 min (112 atoms, 4 k-points, bands at 10 k-points) on 16 vCPUs (AMD EPYC), summing to 2.5 min.", "r²SCAN+rVV10 single point with band energies, 2 runs (14 atoms, bands at 1 k-point): 14 s (24 k-points) and 15 s (30 k-points) on 4 vCPUs (Intel Xeon).", "HSE06 single point with band energies (14 atoms, 30 k-points, bands at 3 k-points): 17 s on 16 vCPUs (Intel Xeon).", "HSE06 single point, 3 runs (cell with vacuum): from 13 s (28 atoms, 4 k-points) to 74 s (70 atoms, 2 k-points) on 16 vCPUs (AMD EPYC), summing to 1.7 min.", "Together these used 8.2 vCPU-hours.", "These runs were for 5 cuts of its faces together."]}}